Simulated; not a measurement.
{"step": "(CH3)3CNH2* → CH3C(CH2)(CH3)NH2* + H*", "covered_by": "F*, 12 in the cell, or 11.6 a nm²", "face": "Ir(111)", "about": "Part of a network of reactions for the thermal atomic layer deposition of Ir on itself. The slab was cut from the crystal at rev-vdW-DF2's lattice (a = 3.859 Å), and is 11.1 Å thick, with its lowest 67% of atoms held. In rev-vdW-DF2's tests of this slab with Cl, CO and an adatom, a finer k-mesh than the energies' moved an energy of adsorption by up to 0.02 eV (1.0%), a wider cell (where the site was the same) by 0.05 eV (2.3%), and more held layers by 0.06 eV (2.9%), where the percentages are of those energies' mean size.", "method": "Plane-wave PAW DFT in our DFT code. rev-vdW-DF2 made the structures and vibrations, from starts that learned potentials proposed, and r²SCAN+rVV10, optB88-vdW and RPBE are single points on those structures. optB88-vdW is close kin to rev-vdW-DF2, so their agreement shows little. RPBE has no dispersion, so it binds large fragments too weakly, to the slab and to each other. A star marks what is adsorbed. Energies are electronic, with no zero-point energy unless they say so. PET-MAD ran with D3 dispersion. The slab is Ir96, with its lowest 64 atoms held, in a cell of 1.03 nm² by 30 Å, with a dipole correction. Its k-mesh is 2×2 shifted for structures and 3×3 shifted for energies, which are extrapolated from a Gaussian smearing of 0.2 eV. Each energy had a search for lower electronic states. rev-vdW-DF2's also tested for a magnet, and the other methods have spin only where it found one. In a bond or a structure the slab's atoms are marked (s) and the layer's (l), and z is from the slab's highest atom under the layer alone. Atoms count as bonded within 1.22 times the sum of their covalent radii plus 0.1 Å, and hollows of different stacking aren't told apart. Wavenumbers are with the slab held still, so by the reduced mass the stretch of a bond to one of its atoms is too low, by up to about half where that atom is much the lighter. The layer is held still too, so the stretch of a heavy atom's bond to one of its light atoms can be several times too low. The layer's copies are spectators, and whatever the equation names is added to them. Every structure has that same count, which stay whole on the slab but are arranged anew, and its energy is taken against the layer alone, as its own search arranged it, which needn't be the lowest way. What is added can squeeze the spectators into the rest of a small cell, which can cost more than on a wide face at this coverage. Only a metal atom that is added, bare or in a complex, may bond to spectators, and not if one of its ligands is their like. Any other bond to one counts as another species, and so as another step. Whether such a layer would form, or last at a process's temperature, isn't tested here. Each reactant and product is at its lowest found, in a cell of its own with the whole layer.", "the_layer_alone_in_rev-vdW-DF2": {"copies_by_their_bonds": {"F to 1 Ir": 12}}, "search": "The learned potential PET-MAD began 18 scans and 40 guesses with the bonds half made, tried tops in 64 further arrangements of the spectators, and refined the lowest. DFT tried 3 of its lowest paths, and a lower one may exist. Moves between sites, of the spectators too, are taken to be faster than the step.", "known_errors": ["Against 15 barriers of small molecules on Ru, Rh, Ir and NiAl, derived from measurements (three are those of functionals that match molecular beams, one of them RPBE), the mean absolute error was 0.41 eV (46% of the mean size) in rev-vdW-DF2, 0.50 (55%) in r²SCAN+rVV10, 0.35 (39%) in optB88-vdW and 0.16 (18%) in RPBE. On average rev-vdW-DF2 put the 7 from the gas 0.56 eV (77%) too low, the 5 splittings on the surface 0.29 eV (31%) too low and the 3 recombinations 0.28 eV (22%) too high. In rev-vdW-DF2, 29 differences between them of over 0.2 eV (0.87 on average) were 58% off, and 86% had the right sign. So rev-vdW-DF2 missed our pass mark (0.2 eV and 25%, with differences under 50% off and 85% right in sign). RPBE met it. Trends between faces are barely tested. No measured case had a halogen, a precursor or a large ligand, or was on Mo or a silicide.", "That check is of clean faces. Among spectators only two values were checked, water's binding among O on Ru and CO's barrier to burning among O on Rh (with 0.44 of a layer, against the measured 0.5), and the mean absolute error was 0.18 eV (20% of the mean size) in rev-vdW-DF2, 0.33 (37%) in r²SCAN+rVV10, 0.18 (21%) in optB88-vdW and 0.27 (30%) in RPBE. These are too few for a pass.", "A lower arrangement may exist. A fragment that is no step's reactant has seldom had such a start.", "Of 161 random states and tops on covered faces, a search twice as long from another seed found one lower by over 0.1 eV for 29 (18%), by 1.12 eV at most, and only a higher one for 25. It found one for 1 of the 2 that had none.", "In 14 random cases with no spin in the narrower cells, VASP's r²SCAN+rVV10 gave the saddles' heights over their two ends within 0.008 eV of this program's on average (1.0% of their mean size), and 0.04 eV at worst."], "outcome": "The top is a saddle that was converged on DFT's forces, with a negative curvature along its mode. DFT relaxations from its two sides gave the structures before and after it. Those could stop at 0.05 eV/Å, so either may be a shelf and no true minimum.", "top_above_the_reactants_eV": {"covered": {"rev-vdW-DF2": 0.43, "r²SCAN+rVV10": 0.44, "optB88-vdW": 0.55, "RPBE": 0.6, "range": "0.17 eV, 34% of their mean size (0.12 eV without RPBE)"}, "clean": {"rev-vdW-DF2": 0.63, "r²SCAN+rVV10": 0.56, "optB88-vdW": 0.75, "RPBE": 0.9}}, "top_above_the_free_molecule_eV": {"covered": {"rev-vdW-DF2": -2.99, "r²SCAN+rVV10": -3.55, "optB88-vdW": -2.99, "RPBE": -0.86, "range": "2.69 eV, 104% of their mean size (0.56 eV without RPBE)", "signs": "agree"}, "clean": {"rev-vdW-DF2": -0.94, "r²SCAN+rVV10": -1.27, "optB88-vdW": -0.87, "RPBE": 0.47}}, "rise_of_the_top_from_the_clean_face_eV": {"rev-vdW-DF2": -2.04, "r²SCAN+rVV10": -2.28, "optB88-vdW": -2.12, "RPBE": -1.33, "range": "0.95 eV, 49% of their mean size (0.24 eV without RPBE)", "signs": "agree"}, "rates": {"about": "By transition-state theory, at kT/h over the highest in free energy of the top and the two sides, with no tunnelling, diffusion or count of equivalent paths. Where two fragments meet, a constant is per site, and is to be multiplied by both coverages. The adsorbate's atoms vibrate harmonically on a rigid slab, with imaginary modes and those under 50 cm⁻¹ raised to that, which understates the entropy of what is loosely bound. They leave out the layer's own vibrations and the entropy of its arrangements. The products apart have no energy here, so no rise to them is counted.", "°C": [200, 300, 400], "forward": {"rev-vdW-DF2_zero_point_change_to_the_top_eV": -0.1, "rev-vdW-DF2_prefactor_over_the_top_at_300_°C_per_s": "3.1e+12", "log10_rate_constant_per_s": {"rev-vdW-DF2": [9.0, 9.6, 10.1], "r²SCAN+rVV10": [8.8, 9.5, 10.0], "optB88-vdW": [7.7, 8.6, 9.2], "RPBE": [7.2, 8.1, 8.8], "range": [1.8, 1.5, 1.3], "range_without_RPBE": [1.3, 1.0, 0.9]}}, "from_the_gas": {"about": "Of an ideal gas that is trapped at every collision, and then either leaves or takes this step, on 15 sites a nm². It assumes a free way to where the path begins, which may be a ready hole in the layer, so the real chance may be orders of magnitude lower.", "collisions_per_site_and_s_at_10_Pa": [9400.0, 8600.0, 7900.0], "log10_chance_per_collision_if_the_way_in_is_free": {"rev-vdW-DF2": [0.0, 0.0, 0.0], "r²SCAN+rVV10": [0.0, 0.0, 0.0], "optB88-vdW": [0.0, 0.0, 0.0], "RPBE": [0.0, 0.0, -0.1], "range": [0.0, 0.0, 0.1], "range_without_RPBE": [0.0, 0.0, 0.0]}}}, "in_rev-vdW-DF2": {"apart": {"(CH3)3CNH2*": "H to 1 Ir (×2); N to 1 Ir", "H*": "H to 1 Ir"}, "along_the_path": {"before": {"eV_against_the_top_on_the_structures_mesh": -0.39, "parting_C1–H3_Å": 1.15, "bonded": "H to 1 Ir; N to 1 Ir"}, "top": {"eV_against_the_top_on_the_structures_mesh": 0.0, "parting_C1–H3_Å": 1.61, "bonded": "C to 1 Ir; H to 1 Ir; N to 1 Ir"}, "after": {"eV_against_the_top_on_the_structures_mesh": -0.12, "parting_C1–H3_Å": 2.06, "bonded": "C to 1 Ir; H to 2 Ir; N to 1 Ir"}}, "at_the_top": {"bonds_to_the_slab_Å": {"C1–Ir(s)": [2.25], "H3–Ir(s)": [1.67], "N14–Ir(s)": [2.11]}, "own_bonds_Å": {"C1–C5": 1.52, "C5–C6": 1.52, "C5–C10": 1.54, "C5–N14": 1.51}, "bader_charge_e": 0.66, "bader_charges_e": {"C1": -0.16, "C5": 0.31, "C6": 0.02, "C10": 0.01, "N14": -0.96}, "work_function_eV": {"the_layer_alone": 8.29, "with_it": 6.46}, "wavenumbers_cm-1": "805i 107 148 187 219 244 255 260 296 393 422 433 479 548 607 722 752 783 844 900 938 976 1051 1061 1138 1178 1187 1266 1290 1316 1333 1364 1372 1411 1438 1447 1498 1748 2566 2947 2958 2994 3021 3032 3046 3064 3183 3238", "to_the_nearest_spectators_Å": ["H16–F(l) 1.92", "H15–F(l) 1.97", "H4–F(l) 2.02"], "structure_Å": "C1 0.00 0.00 2.34; H2 0.03 -0.96 2.88; H3 -0.57 -1.10 1.31; H4 1.00 0.43 2.41; C5 -1.11 0.87 2.91; C6 -2.43 0.13 2.97; H7 -3.24 0.71 3.42; H8 -2.31 -0.84 3.47; H9 -2.83 -0.13 1.94; C10 -0.68 1.27 4.34; H11 -0.57 0.38 4.96; H12 -1.45 1.92 4.79; H13 0.28 1.81 4.32; N14 -1.26 2.16 2.13; H15 -2.14 2.63 2.41; H16 -0.48 2.80 2.37; Ir(s) 0.05 -0.13 0.10; Ir(s) -1.28 2.20 0.02; F(l) 0.09 4.58 1.91; F(l) -4.01 2.28 1.91; F(l) 2.88 -0.12 1.90"}}, "doubts": ["The barrier to getting through the layer from the gas has no estimate here, and may be what limits this step."], "run_times": ["a search for a fragment's layers with the learned potential PET-MAD (118 atoms): 2,085 s on 16 vCPUs (AMD EPYC).", "anneals by molecular dynamics, and relaxations with a learned potential, and not DFT (108 atoms): 127 s on one shared H100.", "relaxations with a learned potential, and not DFT (108 atoms): 1 s on one shared H100.", "rev-vdW-DF2 relaxation of a slab in our DFT code, 4 runs (108 atoms): 71 to 156 s each on 16 vCPUs (AMD EPYC).", "rev-vdW-DF2 single point on a slab in our DFT code, with a search for lower electronic states, 4 runs (108 to 124 atoms): 86 to 1,503 s each on 16 vCPUs (AMD EPYC, Intel Xeon).", "a search for a fragment's poses with the learned potential PET-MAD (112 atoms): 817 s on 16 vCPUs (AMD EPYC).", "a search for a step's saddles with the learned potential PET-MAD, 2 runs (112 to 124 atoms): 1,161 to 1,176 s each on 16 vCPUs (AMD EPYC).", "a search for a fragment's poses among spectators with the learned potential PET-MAD (124 atoms): 719 s on 16 vCPUs (Intel Xeon).", "rev-vdW-DF2 search for a saddle and its ends in our DFT code, with the learned potential PET-MAD choosing the steps (124 atoms): 2,370 s on 16 vCPUs (Intel Xeon).", "r²SCAN+rVV10 single point on a slab in our DFT code, with a search for lower electronic states, 2 runs (108 to 124 atoms): 377 to 534 s each on 16 vCPUs (AMD EPYC, Intel Xeon).", "optB88-vdW single point on a slab in our DFT code, with a search for lower electronic states, 2 runs (108 to 124 atoms): 103 to 126 s each on 16 vCPUs (AMD EPYC, Intel Xeon).", "RPBE single point on a slab in our DFT code, with a search for lower electronic states, 2 runs (108 to 124 atoms): 83 to 267 s each on 16 vCPUs (AMD EPYC, Intel Xeon).", "rev-vdW-DF2 force constants of an adsorbate by finite differences in our DFT code, 3 runs (124 atoms): 767 to 3,214 s each on 16 vCPUs (AMD EPYC, Intel Xeon)."]}